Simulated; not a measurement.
{"formula": "Tl4Bi3SbSe8", "space_group": "R-3m", "property": "Bader charges", "method": {"name": "r²SCAN+rVV10, with Bader's analysis of the density", "program": "our DFT code", "known_error": "In our tests on over 100 crystals, our DFT code's and VASP's mean charges of an element differed by 0.01 e in the median, and by about 0.3 e at most, in perchlorates, where our DFT code's match a calculation with all the electrons."}, "notes": ["A Bader charge is not an oxidation state: in a salt it's usually smaller, and in an alloy it also counts how the atoms share the space.", "Our own script averages the atoms' charges, and gives any maximum of the density on a bond between two like atoms of a non-metal or metalloid to those atoms.", "The values leave out spin–orbit coupling.", "The remaining notes are on the crystal's structure and ground state.", "The ground state's two gaps alone don't show whether spin–orbit coupling has inverted the bands.", "Without spin–orbit coupling, the gap in r²SCAN+rVV10 of a compound of Pb, Bi or Po can be far wider than the real one, as it is in PbTe and Bi₂Te₃."], "structure": {"cell": {"a": 8.456, "c": 22.604}, "sites": [["Tl", "3a", 0, 0, 0], ["Tl", "9e", 0.5, 0, 0], ["Bi", "9d", 0.5, 0, 0.5], ["Sb", "3b", 0, 0, 0.5], ["Se", "6c", 0, 0, 0.2398], ["Se", "18h", 0.1642, 0.8358, 0.5723]], "relaxed_in": "r²SCAN+rVV10", "starting_structure": "a calculated one from the Alexandria database"}, "values": {"mean_charges_e": {"Tl": 0.55, "Bi": 1.14, "Sb": 1.02, "Se": -0.83}, "mean_basin_volumes_Å3": {"Tl": 30.2, "Bi": 24.0, "Sb": 22.9, "Se": 31.4}}, "ground_state": {"method": "r²SCAN+rVV10", "program": "our DFT code", "energy_above_hull_meV_per_atom": 2, "magnetic_order": "none"}, "run_times": {"this_property": ["Our DFT code, r²SCAN+rVV10 single point with Bader charges (16 atoms, 108 k-points): 20 s on 16 vCPUs (Intel Xeon)."]}}